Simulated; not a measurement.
{"formula": "Ag5VS4Cl2", "space_group": "Amm2", "property": "spin–orbit splittings at the band edges", "method": {"name": "r²SCAN with spin–orbit coupling", "program": "dft", "known_error": "In our tests on 11 semiconductors with no atom heavier than tellurium, r²SCAN's split-off energies were typically 5% under the measured ones (in Carrier and Wei, arXiv:cond-mat/0403409), while its gaps are usually too narrow, and its spin splittings have had only one test against measurement (Sakano et al., arXiv:1205.3005)."}, "notes": ["The bands, and so the gap, were made self-consistent with spin–orbit coupling, with no atom moved.", "Coordinates of k are in the reciprocal axes of the conventional cell.", "The remaining notes are on the crystal's structure and ground state.", "r²SCAN puts Cu's and Ag's filled d levels too high, so such a compound's gap is typically 0.6 to 1.1 eV too narrow, and can close."], "caution": "Some of these results are doubtful; see the notes after them.", "structure": {"cell": {"a": 7.333, "b": 11.368, "c": 6.237}, "sites": [["Ag", "2a", 0, 0, 0], ["Ag", "8f", 0.2898, 0.1813, 0.4903], ["V", "2b", 0.5, 0, 0.0601], ["S", "4c", 0.2589, 0, 0.2631], ["S", "4e", 0.5, 0.1538, 0.8526], ["Cl", "4d", 0, 0.1785, 0.7374]], "relaxed_in": "r²SCAN", "starting_structure": "a calculated one, made by putting other elements into a structure from the Materials Project or the Crystallography Open Database and relaxing it with the learned potential PET-OMat"}, "values": {"r²SCAN_gap_without_the_coupling_eV": 0.66, "r²SCAN_gap_with_the_coupling_eV": 0.65, "valence_top_at": "zone-boundary point k = (0, 1, 0)", "conduction_bottom_at": "zone-boundary point k = (0, 1, 0)", "valence_spin_splitting_meV": 0, "valence_spin_splitting_coefficient_α_eV_Å": 0.09, "conduction_spin_splitting_meV": 0, "conduction_spin_splitting_coefficient_α_eV_Å": "under 0.05"}, "ground_state": {"method": "r²SCAN", "program": "dft", "energy_above_hull_meV_per_atom": 10, "magnetic_order": "none"}, "notes_on_the_results": {"notes": ["r²SCAN's gap with the coupling, 0.65 eV, is well under HSE06's with spin–orbit coupling, 1.24, which can make the spin splittings many times too large.", "Without the coupling, the valence edge at the zone-boundary point k = (0, 1, 0) has three levels within 285 meV. With it, the second pair of levels there lies 271 meV lower than the first, and the third 289 meV lower. The closest fit to one threefold level has a split-off energy of 17 meV. That doesn't count as a value, since unrelated levels can fit so small an energy by chance.", "Without the coupling, the conduction edge isn't a threefold level that lies clear of the other bands, so it gets no split-off energy.", "Spins at the valence edge: the band's two branches lie within 1 meV of each other. Near the zone-boundary point k = (0, 1, 0) they part by 2αk, with a linear coefficient α of 0.09 eV Å along [0 1 0], under 0.05 along [1 0 0], and next to nothing at right angles to both. The spins mix Rashba's pattern with Dresselhaus's. Their component along any one axis makes up at most 89% of their squared length, with each direction of k weighted by its splitting squared. Rashba's pattern makes up 82% of the spins' squared length, with the same weights.", "Spins at the conduction edge: the band's two branches lie within 1 meV of each other. Near the zone-boundary point k = (0, 1, 0) they have no splitting that is linear in k, or one with a coefficient under 0.05 eV Å. The fit gives about 0.028, which is too small to be resolved here."]}, "run_times": {"this_property": ["r²SCAN+SOC single point with band energies (12 atoms, 72 k-points, with a search for the band edges over many further k-points): 1.8 min on 16 vCPUs (Intel Xeon)."]}}